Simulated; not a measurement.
{"formula": "TiTa3C2As2", "space_group": "P3m1", "property": "orbital make-up of the electronic states", "method": {"name": "r²SCAN, with Löwdin's projections of the states", "program": "our DFT code", "known_error": "In our tests on 61 crystals, our DFT code and VASP agreed within 0.05 eV on a centre and 1 point on a share nine times in ten, but another choice of orbitals often changes a share by 10 to 60% of itself, and typically moves a centre by 0.1 eV, or by 0.3 for an early metal's d and 0.7 for a metal's p."}, "notes": ["Our DFT code projects the states on free atoms' orbitals, made orthogonal by Löwdin's method, and our own script averages over energy, so counts and shares are approximate.", "A shell's centre is the mean energy of the middle 80% of its filled states, over all its element's atoms, and its marks are the means around their 10% and 90% points. Its count includes its share of the bonds, so a formally empty shell has one too.", "Energies are from the Fermi level, and states are counted down to −17 eV. A shell may have gaps between its marks, so its centre is a mean and needn't be a level. Weight in a distant band can pull a mark far out, and the centre too.", "Densities of states are of both spins, and are converged to about 5%, except beside narrow peaks and in dips. Those at the Fermi level are averaged over about 0.1 eV, so beside a steep edge they take in its tail.", "The rest of the states lies in shells that aren't named, such as most elements' outer s, or in no orbital, as between the atoms. Most metals' empty p shells aren't projected on, so their neighbours' counts and shares take in part of that weight.", "These states are calculated without spin–orbit coupling, which would split Ta 5d."], "values": {"filled_shells": {"Ti 3d": {"electrons_per_atom": 2.9, "centre_eV": -2.97, "lower_mark_eV": -7.6, "upper_mark_eV": -0.7}, "Ta 5d": {"electrons_per_atom": 3.9, "centre_eV": -4.12, "lower_mark_eV": null, "upper_mark_eV": -1.1}, "C 2p": {"electrons_per_atom": 3.3, "centre_eV": -4.88, "lower_mark_eV": -6.9, "upper_mark_eV": -3.0}, "As 4s": {"electrons_per_atom": 1.5, "centre_eV": -12.16, "lower_mark_eV": -13.6, "upper_mark_eV": -8.6}, "As 4p": {"electrons_per_atom": 3.7, "centre_eV": -4.22, "lower_mark_eV": -6.9, "upper_mark_eV": -1.6}}, "states_at_the_fermi_level_per_eV_per_atom": 0.25, "mean_states_per_eV_per_atom_in_ranges_from_the_fermi_level": {"−1.5 to 0 eV": 0.31, "−0.3 to 0 eV": 0.21, "0 to 0.3 eV": 0.32, "0 to 1.5 eV": 0.43}, "shares_at_the_fermi_level_percent": {"Ta 5d": 55, "Ti 3d": 25, "As 4p": 10, "C 2p": 6, "As 4s": 1, "the rest": 3}, "states_at_the_fermi_level_per_eV_per_atom_of_its_element": {"Ti 3d": 0.5, "Ta 5d": 0.36, "C 2p": 0.057, "As 4s": 0.01, "As 4p": 0.1}}, "structure": {"cell": {"a": 3.304, "c": 11.793}, "sites": [["Ti", "1a", 0, 0, 0], ["Ta", "1a", 0, 0, 0.3074], ["Ta", "1b", "1/3", "2/3", 0.4993], ["Ta", "1b", "1/3", "2/3", 0.8121], ["C", "1c", "2/3", "1/3", 0.4035], ["C", "1c", "2/3", "1/3", 0.9081], ["As", "1a", 0, 0, 0.6558], ["As", "1b", "1/3", "2/3", 0.1524]], "relaxed_in": "r²SCAN", "starting_structure": "a calculated one from the Open Quantum Materials Database"}, "ground_state": {"method": "r²SCAN", "program": "our DFT code", "energy_above_hull_meV_per_atom": 9, "magnetic_order": "none"}, "notes_on_the_results": {"notes": ["Part of Ta 5d lies far down, among the s bands, which pull its lower mark down to −9.8 eV, so that isn't given as a value.", "Within 1.5 eV of the Fermi level the density of states, per eV and atom and averaged over about 0.1 eV, is highest (0.73) at the upper end of that range. Within 1.5 eV of the Fermi level it is lowest (0.13) at −0.65 eV."]}, "run_times": {"this_property": ["Our DFT code, r²SCAN single point with density of states (8 atoms, 432 k-points, 3,174-point k-mesh for the density of states): 23 s on 16 vCPUs (AMD EPYC)."]}}